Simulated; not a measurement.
{"material": "amorphous Lu₀.₇Al₀.₃O₁.₅ on 4H-SiC", "family": "amorphous insulators on GaN and silicon carbide", "design": {"channel": "4H-SiC", "host": "Lu", "guest": "Al", "share": 0.3, "nitrogen": 0}, "what": "one periodic stack of amorphous Lu₀.₇Al₀.₃O₁.₅ and 4H-SiC(0001), with two interfaces", "formula": "Al12Lu28C120H24O72Si120", "method": "Quenched from the melt with the learned potential PET-MAD, and partly relaxed in r²SCAN with the channel's inner planes held. The barriers use this stack's line-up, HSE06 edges for the channel, and dielectric-dependent PBE0 edges for the vibrating glass. The channel is two mirrored halves, whose backs are capped with hydrogen and face each other across a gap.", "check_against_measurements": {"summary": "Barriers for holes were compared with 18 photoemission values from three groups, mostly of simple oxides on GaN. A change of insulator within one group's values was 0.63 eV off, against 1.03 eV for predicting no change, but among the metal oxides alone it was hardly better than predicting no change. Barriers for electrons failed the same check (1.6 eV off, no better than no change), and oxynitrides, the interface's own dipole and the other properties are unchecked.", "properties": {"barrier for holes": {"bar": "missed, with an error in a change of 0.63 eV, where 0.5 was allowed and predicting no change gives 1.03", "least_change_taken_as_resolved": "0.65 eV"}}, "failed": {"barrier for electrons": "an error in a change of 1.63 eV, against a bar of 0.50 and 1.60 for predicting no change"}}, "known_limit": "Against 12 measured cases on GaN and SiC, ten of this method's conduction edges were within about 0.8 eV, as often high as low. MgO's was about 3 eV too low, and that of an oxide of Al and Ti 1.5 eV too high. So a change in the barrier for electrons between insulators was no better than predicting none.", "caveats": ["By our own rule, a cell is partly crystallised if its cations' strongest Bragg peak is over half a perfect crystal's. Glassy ones have 0.15 to 0.4 of it, and some lie between.", "The hybrid's gaps of these glasses can miss those of real films by about 2 eV either way. Silica's is 9.9 eV against a measured 8.9 (Afanas'ev and Stesmans, 2000), and MgO's barriers on GaN are 2.3 eV for holes and 0.1 for electrons, against a measured 1.2 and 2.8 (Supardan and colleagues, 2019)."], "quench_ps": 13.8, "partly_crystallised": false, "strongest_bragg_peak_of_the_cations": 0.278, "barriers_ev": {"electrons": 0.719, "holes": 2.281}, "r2scan_gap_at_one_k_point_ev": 2.745, "largest_force_left_ev_angstrom": 0.027, "structure_from_learned_potential": {"lattice_angstrom": [[9.228, 5.328, 0.0], [-9.228, 5.328, 0.0], [0.0, 0.0, 44.7]], "sites_fractional": [["Si", 0.9982, 0.5029, 0.6145], ["Si", 0.1658, 0.836, 0.614], ["Si", 0.9978, 0.0023, 0.614], ["Si", 0.1652, 0.3388, 0.6138], ["Si", 0.3315, 0.6708, 0.6137], ["Si", 0.3321, 0.1716, 0.6125], ["Si", 0.4974, 0.5051, 0.6113], ["Si", 0.668, 0.8324, 0.6126], ["Si", 0.4992, 0.0018, 0.6125], ["Si", 0.6579, 0.3315, 0.6121], ["Si", 0.8281, 0.664, 0.6132], ["Si", 0.8268, 0.1646, 0.6162], ["C", 0.1644, 0.6694, 0.5996], ["C", 0.3318, 0.003, 0.5994], ["C", 0.1644, 0.1694, 0.5998], ["C", 0.3307, 0.5033, 0.5988], ["C", 0.5008, 0.8353, 0.5993], ["C", 0.496, 0.3366, 0.5981], ["C", 0.6659, 0.667, 0.5982], ["C", 0.8323, 0.0021, 0.5997], ["C", 0.665, 0.1685, 0.5993], ["C", 0.8291, 0.4989, 0.5996], ["C", 0.9965, 0.8331, 0.6003], ["C", 0.9956, 0.3333, 0.6009], ["Si", 0.1662, 0.6671, 0.5572], ["Si", 0.3329, 0.0003, 0.5569], ["Si", 0.166, 0.1671, 0.557], ["Si", 0.3325, 0.5004, 0.5566], ["Si", 0.5002, 0.8336, 0.5569], ["Si", 0.4992, 0.3337, 0.5561], ["Si", 0.6668, 0.6668, 0.5562], ["Si", 0.8333, 0.0008, 0.5572], ["Si", 0.667, 0.167, 0.5569], ["Si", 0.8328, 0.4998, 0.557], ["Si", 0.9992, 0.8331, 0.5572], ["Si", 0.9988, 0.333, 0.5577], ["C", 0.1667, 0.5, 0.5428], ["C", 0.3333, 0.8333, 0.5428], ["C", 0.1667, 1.0, 0.5428], ["C", 0.3333, 0.3333, 0.5428], ["C", 0.5, 0.6667, 0.5428], ["C", 0.5, 0.1667, 0.5428], ["C", 0.6667, 0.5, 0.5428], ["C", 0.8333, 0.8333, 0.5428], ["C", 0.6667, 1.0, 0.5428], ["C", 0.8333, 0.3333, 0.5428], ["C", 0.0, 0.6667, 0.5428], ["C", 0.0, 0.1667, 0.5428], ["Si", 0.1667, 0.5, 0.5004], ["Si", 0.3333, 0.8333, 0.5004], ["Si", 0.1667, 1.0, 0.5004], ["Si", 0.3333, 0.3333, 0.5004], ["Si", 0.5, 0.6667, 0.5004], ["Si", 0.5, 0.1667, 0.5004], ["Si", 0.6667, 0.5, 0.5004], ["Si", 0.8333, 0.8333, 0.5004], ["Si", 0.6667, 1.0, 0.5004], ["Si", 0.8333, 0.3333, 0.5004], ["Si", 0.0, 0.6667, 0.5004], ["Si", 0.0, 0.1667, 0.5004], ["C", 0.1667, 0.6667, 0.4863], ["C", 0.3333, 0.0, 0.4863], ["C", 0.1667, 0.1667, 0.4863], ["C", 0.3333, 0.5, 0.4863], ["C", 0.5, 0.8333, 0.4863], ["C", 0.5, 0.3333, 0.4863], ["C", 0.6667, 0.6667, 0.4863], ["C", 0.8333, 0.0, 0.4863], ["C", 0.6667, 0.1667, 0.4863], ["C", 0.8333, 0.5, 0.4863], ["C", 0.0, 0.8333, 0.4863], ["C", 0.0, 0.3333, 0.4863], ["Si", 0.1667, 0.6667, 0.4441], ["Si", 0.3333, 0.0, 0.4441], ["Si", 0.1667, 0.1667, 0.4441], ["Si", 0.3333, 0.5, 0.4441], ["Si", 0.5, 0.8333, 0.4441], ["Si", 0.5, 0.3333, 0.4441], ["Si", 0.6667, 0.6667, 0.4441], ["Si", 0.8333, 0.0, 0.4441], ["Si", 0.6667, 0.1667, 0.4441], ["Si", 0.8333, 0.5, 0.4441], ["Si", 0.0, 0.8333, 0.4441], ["Si", 0.0, 0.3333, 0.4441], ["C", 1.0, 0.5, 0.4301], ["C", 0.1667, 0.8333, 0.4301], ["C", 0.0, 0.0, 0.4301], ["C", 0.1667, 0.3333, 0.4301], ["C", 0.3333, 0.6667, 0.4301], ["C", 0.3333, 0.1667, 0.4301], ["C", 0.5, 0.5, 0.4301], ["C", 0.6667, 0.8333, 0.4301], ["C", 0.5, 1.0, 0.4301], ["C", 0.6667, 0.3333, 0.4301], ["C", 0.8333, 0.6667, 0.4301], ["C", 0.8333, 0.1667, 0.4301], ["Si", 1.0, 0.5, 0.3878], ["Si", 0.1667, 0.8333, 0.3878], ["Si", 0.0, 0.0, 0.3878], ["Si", 0.1667, 0.3333, 0.3878], ["Si", 0.3333, 0.6667, 0.3878], ["Si", 0.3333, 0.1667, 0.3878], ["Si", 0.5, 0.5, 0.3878], ["Si", 0.6667, 0.8333, 0.3878], ["Si", 0.5, 1.0, 0.3878], ["Si", 0.6667, 0.3333, 0.3878], ["Si", 0.8333, 0.6667, 0.3878], ["Si", 0.8333, 0.1667, 0.3878], ["C", 0.1667, 0.6667, 0.3736], ["C", 0.3333, 0.0, 0.3736], ["C", 0.1667, 0.1667, 0.3736], ["C", 0.3333, 0.5, 0.3736], ["C", 0.5, 0.8333, 0.3736], ["C", 0.5, 0.3333, 0.3736], ["C", 0.6667, 0.6667, 0.3736], ["C", 0.8333, 0.0, 0.3736], ["C", 0.6667, 0.1667, 0.3736], ["C", 0.8333, 0.5, 0.3736], ["C", 0.0, 0.8333, 0.3736], ["C", 0.0, 0.3333, 0.3736], ["H", 0.1667, 0.6667, 0.3497], ["H", 0.3333, 0.0, 0.3497], ["H", 0.1667, 0.1667, 0.3497], ["H", 0.3333, 0.5, 0.3497], ["H", 0.5, 0.8333, 0.3497], ["H", 0.5, 0.3333, 0.3497], ["H", 0.6667, 0.6667, 0.3497], ["H", 0.8333, 0.0, 0.3497], ["H", 0.6667, 0.1667, 0.3497], ["H", 0.8333, 0.5, 0.3497], ["H", 0.0, 0.8333, 0.3497], ["H", 0.0, 0.3333, 0.3497], ["Si", 0.0035, 0.5016, 0.999], ["Si", 0.1695, 0.8391, 0.9982], ["Si", 0.9974, 0.9995, 0.0004], ["Si", 0.1675, 0.3332, 0.0033], ["Si", 0.3336, 0.6679, 0.0013], ["Si", 0.3355, 0.1669, 0.9987], ["Si", 0.5003, 0.5008, 0.9993], ["Si", 0.6649, 0.8346, 0.0003], ["Si", 0.5053, 0.0067, 0.0001], ["Si", 0.6692, 0.3374, 0.9999], ["Si", 0.8315, 0.6703, 0.9985], ["Si", 0.8406, 0.1687, 0.0011], ["C", 0.1673, 0.6702, 0.0133], ["C", 0.3364, 0.002, 0.0137], ["C", 0.1667, 0.1645, 0.0139], ["C", 0.3351, 0.5022, 0.0148], ["C", 0.5001, 0.836, 0.0136], ["C", 0.5007, 0.334, 0.0136], ["C", 0.6665, 0.6687, 0.0139], ["C", 0.8323, 0.9991, 0.0148], ["C", 0.6721, 0.1714, 0.0138], ["C", 0.8366, 0.505, 0.0124], ["C", 0.9999, 0.8338, 0.013], ["C", 0.0017, 0.3364, 0.0154], ["Si", 0.1665, 0.6675, 0.056], ["Si", 0.3338, 0.0003, 0.056], ["Si", 0.1667, 0.1657, 0.0564], ["Si", 0.334, 0.5006, 0.0568], ["Si", 0.4999, 0.8338, 0.0564], ["Si", 0.4999, 0.3331, 0.056], ["Si", 0.6669, 0.667, 0.0562], ["Si", 0.8331, 0.9995, 0.0567], ["Si", 0.6674, 0.1677, 0.0563], ["Si", 0.8341, 0.5013, 0.0557], ["Si", 0.9998, 0.8331, 0.0559], ["Si", 0.9999, 0.3341, 0.057], ["C", 0.1667, 0.5, 0.0703], ["C", 0.3333, 0.8333, 0.0703], ["C", 0.1667, 1.0, 0.0703], ["C", 0.3333, 0.3333, 0.0703], ["C", 0.5, 0.6667, 0.0703], ["C", 0.5, 0.1667, 0.0703], ["C", 0.6667, 0.5, 0.0703], ["C", 0.8333, 0.8333, 0.0703], ["C", 0.6667, 1.0, 0.0703], ["C", 0.8333, 0.3333, 0.0703], ["C", 0.0, 0.6667, 0.0703], ["C", 0.0, 0.1667, 0.0703], ["Si", 0.1667, 0.5, 0.1127], ["Si", 0.3333, 0.8333, 0.1127], ["Si", 0.1667, 1.0, 0.1127], ["Si", 0.3333, 0.3333, 0.1127], ["Si", 0.5, 0.6667, 0.1127], ["Si", 0.5, 0.1667, 0.1127], ["Si", 0.6667, 0.5, 0.1127], ["Si", 0.8333, 0.8333, 0.1127], ["Si", 0.6667, 1.0, 0.1127], ["Si", 0.8333, 0.3333, 0.1127], ["Si", 0.0, 0.6667, 0.1127], ["Si", 0.0, 0.1667, 0.1127], ["C", 0.1667, 0.6667, 0.1268], ["C", 0.3333, 0.0, 0.1268], ["C", 0.1667, 0.1667, 0.1268], ["C", 0.3333, 0.5, 0.1268], ["C", 0.5, 0.8333, 0.1268], ["C", 0.5, 0.3333, 0.1268], ["C", 0.6667, 0.6667, 0.1268], ["C", 0.8333, 0.0, 0.1268], ["C", 0.6667, 0.1667, 0.1268], ["C", 0.8333, 0.5, 0.1268], ["C", 0.0, 0.8333, 0.1268], ["C", 0.0, 0.3333, 0.1268], ["Si", 0.1667, 0.6667, 0.169], ["Si", 0.3333, 0.0, 0.169], ["Si", 0.1667, 0.1667, 0.169], ["Si", 0.3333, 0.5, 0.169], ["Si", 0.5, 0.8333, 0.169], ["Si", 0.5, 0.3333, 0.169], ["Si", 0.6667, 0.6667, 0.169], ["Si", 0.8333, 0.0, 0.169], ["Si", 0.6667, 0.1667, 0.169], ["Si", 0.8333, 0.5, 0.169], ["Si", 0.0, 0.8333, 0.169], ["Si", 0.0, 0.3333, 0.169], ["C", 1.0, 0.5, 0.1829], ["C", 0.1667, 0.8333, 0.1829], ["C", 0.0, 0.0, 0.1829], ["C", 0.1667, 0.3333, 0.1829], ["C", 0.3333, 0.6667, 0.1829], ["C", 0.3333, 0.1667, 0.1829], ["C", 0.5, 0.5, 0.1829], ["C", 0.6667, 0.8333, 0.1829], ["C", 0.5, 1.0, 0.1829], ["C", 0.6667, 0.3333, 0.1829], ["C", 0.8333, 0.6667, 0.1829], ["C", 0.8333, 0.1667, 0.1829], ["Si", 1.0, 0.5, 0.2253], ["Si", 0.1667, 0.8333, 0.2253], ["Si", 0.0, 0.0, 0.2253], ["Si", 0.1667, 0.3333, 0.2253], ["Si", 0.3333, 0.6667, 0.2253], ["Si", 0.3333, 0.1667, 0.2253], ["Si", 0.5, 0.5, 0.2253], ["Si", 0.6667, 0.8333, 0.2253], ["Si", 0.5, 1.0, 0.2253], ["Si", 0.6667, 0.3333, 0.2253], ["Si", 0.8333, 0.6667, 0.2253], ["Si", 0.8333, 0.1667, 0.2253], ["C", 0.1667, 0.6667, 0.2394], ["C", 0.3333, 0.0, 0.2394], ["C", 0.1667, 0.1667, 0.2394], ["C", 0.3333, 0.5, 0.2394], ["C", 0.5, 0.8333, 0.2394], ["C", 0.5, 0.3333, 0.2394], ["C", 0.6667, 0.6667, 0.2394], ["C", 0.8333, 0.0, 0.2394], ["C", 0.6667, 0.1667, 0.2394], ["C", 0.8333, 0.5, 0.2394], ["C", 0.0, 0.8333, 0.2394], ["C", 0.0, 0.3333, 0.2394], ["H", 0.1667, 0.6667, 0.2634], ["H", 0.3333, 0.0, 0.2634], ["H", 0.1667, 0.1667, 0.2634], ["H", 0.3333, 0.5, 0.2634], ["H", 0.5, 0.8333, 0.2634], ["H", 0.5, 0.3333, 0.2634], ["H", 0.6667, 0.6667, 0.2634], ["H", 0.8333, 0.0, 0.2634], ["H", 0.6667, 0.1667, 0.2634], ["H", 0.8333, 0.5, 0.2634], ["H", 0.0, 0.8333, 0.2634], ["H", 0.0, 0.3333, 0.2634], ["O", 0.2016, 0.342, 0.8031], ["Lu", 0.877, 0.745, 0.8717], ["O", 0.2753, 0.2649, 0.861], ["O", 0.1594, 0.0195, 0.7006], ["O", 0.3022, 0.1967, 0.7597], ["Lu", 0.4994, 0.3507, 0.8677], ["O", 0.8987, 0.4278, 0.719], ["O", 0.9772, 0.9912, 0.9631], ["O", 0.676, 0.8171, 0.6492], ["Lu", 0.1452, 0.804, 0.804], ["O", 0.0704, 0.5827, 0.7786], ["O", 0.5269, 0.6973, 0.6954], ["Lu", 0.1205, 0.1818, 0.6827], ["O", 0.6304, 0.3263, 0.6489], ["Al", 0.1873, 0.1794, 0.7887], ["O", 0.0229, 0.4966, 0.9625], ["O", 0.9102, 0.2632, 0.7659], ["Al", 0.1784, 0.3363, 0.8432], ["Al", 0.3452, 0.5255, 0.8929], ["O", 0.1597, 0.0301, 0.8123], ["O", 0.5003, 0.1785, 0.712], ["O", 0.5037, 0.5119, 0.6489], ["Lu", 0.1172, 0.9627, 0.7463], ["O", 0.6372, 0.4873, 0.6941], ["Al", 0.6637, 0.6669, 0.6758], ["O", 0.1888, 0.4211, 0.9153], ["O", 0.7438, 0.2837, 0.8367], ["Lu", 0.6391, 0.4809, 0.9321], ["O", 0.3508, 0.345, 0.6959], ["Lu", 0.8898, 0.9177, 0.8094], ["O", 0.3255, 0.7974, 0.8238], ["O", 0.811, 0.8603, 0.9074], ["Lu", 0.9406, 0.3633, 0.8095], ["O", 0.9584, 0.7859, 0.7767], ["Lu", 0.4795, 0.8405, 0.9331], ["O", 0.505, 0.5019, 0.9635], ["O", 0.1656, 0.338, 0.9668], ["Lu", 0.4907, 0.3557, 0.7355], ["O", 0.787, 0.6978, 0.8291], ["O", 0.4339, 0.775, 0.7594], ["O", 0.1698, 0.8504, 0.6507], ["Lu", 0.3193, 0.5298, 0.6824], ["O", 0.804, 0.144, 0.6525], ["Al", 0.8211, 0.8417, 0.9456], ["O", 0.489, 0.6453, 0.8091], ["Lu", 0.8999, 0.5863, 0.7515], ["O", 0.2705, 0.5109, 0.8571], ["Lu", 0.3485, 0.0175, 0.679], ["Lu", 0.51, 0.0328, 0.7446], ["Al", 0.1783, 0.4961, 0.9492], ["O", 0.6869, 0.4546, 0.7649], ["O", 0.7438, 0.9191, 0.7741], ["O", 0.816, 0.6816, 0.9609], ["Lu", 0.2252, 0.6898, 0.8622], ["O", 0.6951, 0.0114, 0.7259], ["O", 0.4971, 0.5463, 0.7558], ["Al", 0.4891, 0.3563, 0.6693], ["O", 0.3299, 0.1567, 0.9625], ["O", 0.4468, 0.113, 0.8543], ["Lu", 0.5412, 0.8707, 0.8059], ["O", 0.003, 0.0056, 0.6508], ["O", 0.1738, 0.35, 0.6505], ["O", 0.1937, 0.5004, 0.7273], ["O", 0.665, 0.8373, 0.9627], ["O", 0.3279, 0.6581, 0.9637], ["Lu", 0.6216, 0.5512, 0.7997], ["Lu", 0.9896, 0.8253, 0.6792], ["O", 0.7977, 0.7861, 0.7045], ["Lu", 0.6315, 0.9543, 0.6782], ["O", 0.1747, 0.8566, 0.962], ["O", 0.3458, 0.1907, 0.6499], ["O", 0.0186, 0.5259, 0.8455], ["O", 0.8592, 0.1677, 0.9648], ["O", 0.6143, 0.0153, 0.901], ["Al", 0.2448, 0.0085, 0.9372], ["O", 0.266, 0.9014, 0.762], ["Al", 0.4958, 0.0783, 0.8898], ["O", 0.5905, 0.2616, 0.9032], ["Al", 0.0057, 0.3576, 0.732], ["O", 0.4023, 0.8858, 0.7058], ["O", 0.3658, 0.6981, 0.8993], ["Lu", 0.8208, 0.043, 0.8731], ["O", 0.5351, 0.3502, 0.8215], ["Lu", 0.2358, 0.7272, 0.7323], ["O", 0.3314, 0.6714, 0.6495], ["O", 0.9651, 0.9734, 0.8572], ["Al", 0.8653, 0.0864, 0.7508], ["Lu", 0.7147, 0.1924, 0.9372], ["O", 0.4989, 0.002, 0.6492], ["O", 0.8136, 0.6545, 0.6511], ["Lu", 0.8626, 0.3898, 0.8757], ["Lu", 0.3259, 0.5523, 0.7777], ["O", 0.5542, 0.0851, 0.7922], ["O", 0.3435, 0.9639, 0.9108], ["O", 0.4956, 0.5015, 0.8981], ["O", 0.5257, 0.0172, 0.9634], ["Lu", 0.0535, 0.1882, 0.9307], ["O", 0.1523, 0.0671, 0.9124], ["O", 0.6788, 0.3446, 0.963], ["O", 0.9891, 0.1932, 0.7177], ["O", 0.7181, 0.9505, 0.8344], ["Lu", 0.6255, 0.7684, 0.7381], ["Lu", 0.8114, 0.4397, 0.678], ["O", 0.015, 0.0753, 0.7702], ["O", 0.9875, 0.25, 0.8451], ["O", 0.8895, 0.2357, 0.9054], ["O", 0.7905, 0.5334, 0.8921], ["Lu", 0.1852, 0.0344, 0.8634], ["Al", 0.5658, 0.1991, 0.8211], ["O", 0.0986, 0.8047, 0.8583], ["O", 0.049, 0.7426, 0.7183], ["O", 0.9888, 0.508, 0.6506]]}, "structure_after_r2scan": {"lattice_angstrom": [[9.228, 5.328, 0.0], [-9.228, 5.328, 0.0], [0.0, 0.0, 44.7]], "sites_fractional": [["Si", 0.9951, 0.4987, 0.6146], ["Si", 0.1661, 0.833, 0.6136], ["Si", 0.998, 0.9978, 0.6142], ["Si", 0.1647, 0.3348, 0.6138], ["Si", 0.3319, 0.6676, 0.6141], ["Si", 0.3334, 0.1685, 0.6123], ["Si", 0.4977, 0.5026, 0.611], ["Si", 0.6671, 0.8294, 0.6127], ["Si", 0.5001, 0.9994, 0.6124], ["Si", 0.6598, 0.3319, 0.6116], ["Si", 0.8276, 0.6635, 0.6127], ["Si", 0.8281, 0.1647, 0.6155], ["C", 0.1639, 0.6655, 0.6001], ["C", 0.3327, 0.0005, 0.5993], ["C", 0.1647, 0.1664, 0.6], ["C", 0.3304, 0.5004, 0.599], ["C", 0.5003, 0.8327, 0.5993], ["C", 0.4964, 0.3347, 0.5979], ["C", 0.6647, 0.6652, 0.5977], ["C", 0.8323, 0.0003, 0.6003], ["C", 0.6652, 0.1671, 0.5991], ["C", 0.8296, 0.4984, 0.5991], ["C", 0.9975, 0.8313, 0.5997], ["C", 0.9964, 0.3316, 0.6005], ["Si", 0.1659, 0.6661, 0.5574], ["Si", 0.3331, 0.9999, 0.5569], ["Si", 0.1661, 0.1665, 0.5572], ["Si", 0.3324, 0.5, 0.5568], ["Si", 0.5, 0.833, 0.557], ["Si", 0.4992, 0.3335, 0.5561], ["Si", 0.6664, 0.6664, 0.5561], ["Si", 0.8333, 0.0006, 0.5574], ["Si", 0.667, 0.1667, 0.5569], ["Si", 0.833, 0.4998, 0.5569], ["Si", 0.9995, 0.8328, 0.5572], ["Si", 0.999, 0.3327, 0.5576], ["C", 0.1667, 0.5, 0.5428], ["C", 0.3333, 0.8333, 0.5428], ["C", 0.1667, 1.0, 0.5428], ["C", 0.3333, 0.3333, 0.5428], ["C", 0.5, 0.6667, 0.5428], ["C", 0.5, 0.1667, 0.5428], ["C", 0.6667, 0.5, 0.5428], ["C", 0.8333, 0.8333, 0.5428], ["C", 0.6667, 1.0, 0.5428], ["C", 0.8333, 0.3333, 0.5428], ["C", 0.0, 0.6667, 0.5428], ["C", 0.0, 0.1667, 0.5428], ["Si", 0.1667, 0.5, 0.5004], ["Si", 0.3333, 0.8333, 0.5004], ["Si", 0.1667, 1.0, 0.5004], ["Si", 0.3333, 0.3333, 0.5004], ["Si", 0.5, 0.6667, 0.5004], ["Si", 0.5, 0.1667, 0.5004], ["Si", 0.6667, 0.5, 0.5004], ["Si", 0.8333, 0.8333, 0.5004], ["Si", 0.6667, 1.0, 0.5004], ["Si", 0.8333, 0.3333, 0.5004], ["Si", 0.0, 0.6667, 0.5004], ["Si", 0.0, 0.1667, 0.5004], ["C", 0.1667, 0.6667, 0.4863], ["C", 0.3333, 0.0, 0.4863], ["C", 0.1667, 0.1667, 0.4863], ["C", 0.3333, 0.5, 0.4863], ["C", 0.5, 0.8333, 0.4863], ["C", 0.5, 0.3333, 0.4863], ["C", 0.6667, 0.6667, 0.4863], ["C", 0.8333, 0.0, 0.4863], ["C", 0.6667, 0.1667, 0.4863], ["C", 0.8333, 0.5, 0.4863], ["C", 0.0, 0.8333, 0.4863], ["C", 0.0, 0.3333, 0.4863], ["Si", 0.1667, 0.6667, 0.4441], ["Si", 0.3333, 0.0, 0.4441], ["Si", 0.1667, 0.1667, 0.4441], ["Si", 0.3333, 0.5, 0.4441], ["Si", 0.5, 0.8333, 0.4441], ["Si", 0.5, 0.3333, 0.4441], ["Si", 0.6667, 0.6667, 0.4441], ["Si", 0.8333, 0.0, 0.4441], ["Si", 0.6667, 0.1667, 0.4441], ["Si", 0.8333, 0.5, 0.4441], ["Si", 0.0, 0.8333, 0.4441], ["Si", 0.0, 0.3333, 0.4441], ["C", 1.0, 0.5, 0.4301], ["C", 0.1667, 0.8333, 0.4301], ["C", 0.0, 0.0, 0.4301], ["C", 0.1667, 0.3333, 0.4301], ["C", 0.3333, 0.6667, 0.4301], ["C", 0.3333, 0.1667, 0.4301], ["C", 0.5, 0.5, 0.4301], ["C", 0.6667, 0.8333, 0.4301], ["C", 0.5, 1.0, 0.4301], ["C", 0.6667, 0.3333, 0.4301], ["C", 0.8333, 0.6667, 0.4301], ["C", 0.8333, 0.1667, 0.4301], ["Si", 1.0, 0.5, 0.3878], ["Si", 0.1667, 0.8333, 0.3878], ["Si", 0.0, 0.0, 0.3878], ["Si", 0.1667, 0.3333, 0.3878], ["Si", 0.3333, 0.6667, 0.3878], ["Si", 0.3333, 0.1667, 0.3878], ["Si", 0.5, 0.5, 0.3878], ["Si", 0.6667, 0.8333, 0.3878], ["Si", 0.5, 1.0, 0.3878], ["Si", 0.6667, 0.3333, 0.3878], ["Si", 0.8333, 0.6667, 0.3878], ["Si", 0.8333, 0.1667, 0.3878], ["C", 0.1667, 0.6667, 0.3736], ["C", 0.3333, 0.0, 0.3736], ["C", 0.1667, 0.1667, 0.3736], ["C", 0.3333, 0.5, 0.3736], ["C", 0.5, 0.8333, 0.3736], ["C", 0.5, 0.3333, 0.3736], ["C", 0.6667, 0.6667, 0.3736], ["C", 0.8333, 0.0, 0.3736], ["C", 0.6667, 0.1667, 0.3736], ["C", 0.8333, 0.5, 0.3736], ["C", 0.0, 0.8333, 0.3736], ["C", 0.0, 0.3333, 0.3736], ["H", 0.1667, 0.6667, 0.3497], ["H", 0.3333, 0.0, 0.3497], ["H", 0.1667, 0.1667, 0.3497], ["H", 0.3333, 0.5, 0.3497], ["H", 0.5, 0.8333, 0.3497], ["H", 0.5, 0.3333, 0.3497], ["H", 0.6667, 0.6667, 0.3497], ["H", 0.8333, 0.0, 0.3497], ["H", 0.6667, 0.1667, 0.3497], ["H", 0.8333, 0.5, 0.3497], ["H", 0.0, 0.8333, 0.3497], ["H", 0.0, 0.3333, 0.3497], ["Si", 0.0047, 0.5001, 0.9988], ["Si", 0.1691, 0.8378, 0.9975], ["Si", 0.9981, 0.998, 0.0008], ["Si", 0.1688, 0.3326, 0.0031], ["Si", 0.3341, 0.6659, 0.0012], ["Si", 0.3354, 0.1654, 0.9982], ["Si", 0.5016, 0.5003, 0.9992], ["Si", 0.6688, 0.8325, 0.0012], ["Si", 0.5038, 0.0001, 0.9992], ["Si", 0.6686, 0.3338, 0.9995], ["Si", 0.833, 0.6669, 0.999], ["Si", 0.841, 0.1671, 0.001], ["C", 0.1681, 0.6697, 0.013], ["C", 0.337, 0.0003, 0.0131], ["C", 0.1676, 0.1638, 0.0138], ["C", 0.3361, 0.5009, 0.0148], ["C", 0.5016, 0.8328, 0.0136], ["C", 0.501, 0.3325, 0.0131], ["C", 0.6682, 0.6663, 0.0143], ["C", 0.8338, 0.9987, 0.0151], ["C", 0.6705, 0.1673, 0.0132], ["C", 0.8365, 0.5014, 0.0122], ["C", 0.0006, 0.8321, 0.0132], ["C", 0.0022, 0.3348, 0.0153], ["Si", 0.1665, 0.6675, 0.0558], ["Si", 0.334, 1.0, 0.0556], ["Si", 0.1668, 0.1655, 0.0563], ["Si", 0.3342, 0.5004, 0.0567], ["Si", 0.5, 0.8331, 0.0563], ["Si", 0.4998, 0.3328, 0.0557], ["Si", 0.667, 0.6664, 0.0563], ["Si", 0.8334, 0.9996, 0.0569], ["Si", 0.667, 0.1668, 0.056], ["Si", 0.8341, 0.5006, 0.0556], ["Si", 1.0, 0.8327, 0.0558], ["Si", 0.9999, 0.3339, 0.0568], ["C", 0.1667, 0.5, 0.0703], ["C", 0.3333, 0.8333, 0.0703], ["C", 0.1667, 1.0, 0.0703], ["C", 0.3333, 0.3333, 0.0703], ["C", 0.5, 0.6667, 0.0703], ["C", 0.5, 0.1667, 0.0703], ["C", 0.6667, 0.5, 0.0703], ["C", 0.8333, 0.8333, 0.0703], ["C", 0.6667, 1.0, 0.0703], ["C", 0.8333, 0.3333, 0.0703], ["C", 0.0, 0.6667, 0.0703], ["C", 0.0, 0.1667, 0.0703], ["Si", 0.1667, 0.5, 0.1127], ["Si", 0.3333, 0.8333, 0.1127], ["Si", 0.1667, 1.0, 0.1127], ["Si", 0.3333, 0.3333, 0.1127], ["Si", 0.5, 0.6667, 0.1127], ["Si", 0.5, 0.1667, 0.1127], ["Si", 0.6667, 0.5, 0.1127], ["Si", 0.8333, 0.8333, 0.1127], ["Si", 0.6667, 1.0, 0.1127], ["Si", 0.8333, 0.3333, 0.1127], ["Si", 0.0, 0.6667, 0.1127], ["Si", 0.0, 0.1667, 0.1127], ["C", 0.1667, 0.6667, 0.1268], ["C", 0.3333, 0.0, 0.1268], ["C", 0.1667, 0.1667, 0.1268], ["C", 0.3333, 0.5, 0.1268], ["C", 0.5, 0.8333, 0.1268], ["C", 0.5, 0.3333, 0.1268], ["C", 0.6667, 0.6667, 0.1268], ["C", 0.8333, 0.0, 0.1268], ["C", 0.6667, 0.1667, 0.1268], ["C", 0.8333, 0.5, 0.1268], ["C", 0.0, 0.8333, 0.1268], ["C", 0.0, 0.3333, 0.1268], ["Si", 0.1667, 0.6667, 0.169], ["Si", 0.3333, 0.0, 0.169], ["Si", 0.1667, 0.1667, 0.169], ["Si", 0.3333, 0.5, 0.169], ["Si", 0.5, 0.8333, 0.169], ["Si", 0.5, 0.3333, 0.169], ["Si", 0.6667, 0.6667, 0.169], ["Si", 0.8333, 0.0, 0.169], ["Si", 0.6667, 0.1667, 0.169], ["Si", 0.8333, 0.5, 0.169], ["Si", 0.0, 0.8333, 0.169], ["Si", 0.0, 0.3333, 0.169], ["C", 1.0, 0.5, 0.1829], ["C", 0.1667, 0.8333, 0.1829], ["C", 0.0, 0.0, 0.1829], ["C", 0.1667, 0.3333, 0.1829], ["C", 0.3333, 0.6667, 0.1829], ["C", 0.3333, 0.1667, 0.1829], ["C", 0.5, 0.5, 0.1829], ["C", 0.6667, 0.8333, 0.1829], ["C", 0.5, 1.0, 0.1829], ["C", 0.6667, 0.3333, 0.1829], ["C", 0.8333, 0.6667, 0.1829], ["C", 0.8333, 0.1667, 0.1829], ["Si", 1.0, 0.5, 0.2253], ["Si", 0.1667, 0.8333, 0.2253], ["Si", 0.0, 0.0, 0.2253], ["Si", 0.1667, 0.3333, 0.2253], ["Si", 0.3333, 0.6667, 0.2253], ["Si", 0.3333, 0.1667, 0.2253], ["Si", 0.5, 0.5, 0.2253], ["Si", 0.6667, 0.8333, 0.2253], ["Si", 0.5, 1.0, 0.2253], ["Si", 0.6667, 0.3333, 0.2253], ["Si", 0.8333, 0.6667, 0.2253], ["Si", 0.8333, 0.1667, 0.2253], ["C", 0.1667, 0.6667, 0.2394], ["C", 0.3333, 0.0, 0.2394], ["C", 0.1667, 0.1667, 0.2394], ["C", 0.3333, 0.5, 0.2394], ["C", 0.5, 0.8333, 0.2394], ["C", 0.5, 0.3333, 0.2394], ["C", 0.6667, 0.6667, 0.2394], ["C", 0.8333, 0.0, 0.2394], ["C", 0.6667, 0.1667, 0.2394], ["C", 0.8333, 0.5, 0.2394], ["C", 0.0, 0.8333, 0.2394], ["C", 0.0, 0.3333, 0.2394], ["H", 0.1667, 0.6667, 0.2634], ["H", 0.3333, 0.0, 0.2634], ["H", 0.1667, 0.1667, 0.2634], ["H", 0.3333, 0.5, 0.2634], ["H", 0.5, 0.8333, 0.2634], ["H", 0.5, 0.3333, 0.2634], ["H", 0.6667, 0.6667, 0.2634], ["H", 0.8333, 0.0, 0.2634], ["H", 0.6667, 0.1667, 0.2634], ["H", 0.8333, 0.5, 0.2634], ["H", 0.0, 0.8333, 0.2634], ["H", 0.0, 0.3333, 0.2634], ["O", 0.2137, 0.3254, 0.8028], ["Lu", 0.8813, 0.7286, 0.8712], ["O", 0.2844, 0.2468, 0.8609], ["O", 0.1608, 0.0037, 0.7005], ["O", 0.312, 0.1772, 0.759], ["Lu", 0.5083, 0.3396, 0.8676], ["O", 0.9128, 0.4119, 0.7182], ["O", 0.9784, 0.9881, 0.9636], ["O", 0.6724, 0.8114, 0.6491], ["Lu", 0.1486, 0.7873, 0.8042], ["O", 0.0758, 0.5648, 0.778], ["O", 0.5299, 0.6864, 0.6958], ["Lu", 0.1243, 0.1672, 0.6824], ["O", 0.6374, 0.328, 0.6484], ["Al", 0.1966, 0.1619, 0.788], ["O", 0.0252, 0.4963, 0.9623], ["O", 0.9183, 0.2474, 0.7662], ["Al", 0.1879, 0.3171, 0.8428], ["Al", 0.3455, 0.5106, 0.8932], ["O", 0.1616, 0.0121, 0.8121], ["O", 0.5178, 0.1664, 0.7109], ["O", 0.5039, 0.5058, 0.6487], ["Lu", 0.1203, 0.9428, 0.7461], ["O", 0.6361, 0.4785, 0.6944], ["Al", 0.6696, 0.6552, 0.6756], ["O", 0.1833, 0.4182, 0.9147], ["O", 0.7506, 0.2661, 0.8364], ["Lu", 0.6438, 0.4788, 0.9327], ["O", 0.353, 0.3308, 0.6954], ["Lu", 0.8997, 0.9032, 0.809], ["O", 0.3266, 0.7696, 0.8228], ["O", 0.7981, 0.8362, 0.9079], ["Lu", 0.9486, 0.3447, 0.8103], ["O", 0.9587, 0.7649, 0.7765], ["Lu", 0.5051, 0.8187, 0.9339], ["O", 0.5091, 0.506, 0.9632], ["O", 0.1692, 0.3408, 0.9667], ["Lu", 0.4992, 0.343, 0.7341], ["O", 0.7944, 0.6818, 0.8289], ["O", 0.4417, 0.7617, 0.7593], ["O", 0.1725, 0.8441, 0.6502], ["Lu", 0.3233, 0.5161, 0.6818], ["O", 0.8097, 0.161, 0.6526], ["Al", 0.8302, 0.8353, 0.9458], ["O", 0.5024, 0.632, 0.8089], ["Lu", 0.9039, 0.5659, 0.7499], ["O", 0.2759, 0.4922, 0.8568], ["Lu", 0.3495, 0.0099, 0.6789], ["Lu", 0.5107, 0.0156, 0.7453], ["Al", 0.18, 0.4969, 0.9488], ["O", 0.6921, 0.4353, 0.764], ["O", 0.7516, 0.9056, 0.774], ["O", 0.8205, 0.6746, 0.9611], ["Lu", 0.2279, 0.6708, 0.8622], ["O", 0.6957, 0.995, 0.7254], ["O", 0.5036, 0.53, 0.7558], ["Al", 0.4982, 0.3534, 0.6686], ["O", 0.3286, 0.1562, 0.9618], ["O", 0.4539, 0.0973, 0.8529], ["Lu", 0.548, 0.854, 0.8059], ["O", 0.0041, 0.9945, 0.6509], ["O", 0.172, 0.3404, 0.6507], ["O", 0.204, 0.4854, 0.7275], ["O", 0.6771, 0.8336, 0.9637], ["O", 0.3301, 0.6569, 0.9635], ["Lu", 0.6328, 0.5358, 0.7989], ["Lu", 0.9899, 0.8022, 0.6793], ["O", 0.802, 0.7741, 0.7048], ["Lu", 0.6008, 0.9147, 0.6799], ["O", 0.1705, 0.8563, 0.9613], ["O", 0.3509, 0.1845, 0.6497], ["O", 0.0214, 0.5045, 0.8466], ["O", 0.8586, 0.1659, 0.9646], ["O", 0.602, 0.9957, 0.902], ["Al", 0.2333, 0.009, 0.9369], ["O", 0.2714, 0.885, 0.7626], ["Al", 0.4915, 0.0639, 0.8893], ["O", 0.5974, 0.2493, 0.9018], ["Al", 0.0178, 0.3437, 0.7331], ["O", 0.3976, 0.8694, 0.7053], ["O", 0.3738, 0.6873, 0.8995], ["Lu", 0.8301, 0.0273, 0.8725], ["O", 0.5459, 0.3376, 0.8213], ["Lu", 0.2382, 0.7087, 0.7333], ["O", 0.3376, 0.6677, 0.6502], ["O", 0.9695, 0.9531, 0.8577], ["Al", 0.8695, 0.0707, 0.7503], ["Lu", 0.7031, 0.1761, 0.9372], ["O", 0.5027, 0.9981, 0.6492], ["O", 0.8124, 0.6618, 0.6495], ["Lu", 0.8584, 0.3731, 0.8763], ["Lu", 0.3347, 0.5388, 0.7785], ["O", 0.5607, 0.0683, 0.7921], ["O", 0.3217, 0.98, 0.9058], ["O", 0.4936, 0.4839, 0.8986], ["O", 0.521, 0.9971, 0.9622], ["Lu", 0.0441, 0.188, 0.9322], ["O", 0.1286, 0.0584, 0.9132], ["O", 0.6751, 0.3354, 0.9625], ["O", 0.9918, 0.1789, 0.7171], ["O", 0.7254, 0.9359, 0.8343], ["Lu", 0.6348, 0.7511, 0.7384], ["Lu", 0.8071, 0.3381, 0.6765], ["O", 0.0226, 0.0602, 0.7693], ["O", 0.997, 0.2261, 0.844], ["O", 0.8814, 0.2164, 0.9049], ["O", 0.7912, 0.5209, 0.8927], ["Lu", 0.1919, 0.0179, 0.8663], ["Al", 0.5728, 0.1837, 0.8208], ["O", 0.103, 0.7865, 0.8573], ["O", 0.0566, 0.7308, 0.7189], ["O", 0.975, 0.4904, 0.6508]]}, "definitions": "The barrier for holes is the channel's valence edge less the insulator's, and that for electrons is the insulator's conduction edge less the channel's. By our own rule, the glass's valence edge passes over one filled level for every 20 anions, which in oxides usually puts it 0.2 to 0.7 eV under the highest, and with nitrogen can put it further. Its conduction edge passes over up to as many empty levels that are spread over fewer than ten atoms.", "run_times": ["r²SCAN and HSE06 on the channel's crystal (8 atoms): 8 s on 16 vCPUs (Intel Xeon).", "melt, quench and vibrations of the glass with PET-MAD, 6 runs (100 atoms): 756 to 827 s each on 4 vCPUs (Intel Xeon).", "r²SCAN relaxation of the glass in the DFT code, 6 runs (100 atoms): 204 to 992 s each on 16 vCPUs (AMD EPYC, Intel Xeon).", "levels of the glass in the DFT code, once with HSE06 and twice with dielectric-dependent PBE0, 6 runs (100 atoms): 397 to 577 s each on 16 vCPUs (AMD EPYC).", "melt and quench of the insulator on the channel with PET-MAD, 10 runs (280 atoms): 597 to 1,494 s each on 16 vCPUs (AMD EPYC, Intel Xeon).", "r²SCAN relaxation of the stack in the DFT code, 10 runs (376 atoms): 216 to 457 s each on 16 vCPUs (AMD EPYC, Intel Xeon)."]}